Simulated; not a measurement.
{"formula": "MgPdAuGa", "space_group": "Pmmm", "property": "Mössbauer parameters", "of": {"nucleus": "197Au"}, "method": {"name": "r²SCAN", "program": "dft", "known_error": "Those of linear gold(I) were 11 to 38% too small, and those of square-planar gold(III) up to 1.9 mm/s off, most of all where the measured one is near zero."}, "notes": ["Spin–orbit coupling is left out, which can move the gradients at and beside Au. In our tests it moved some heavy elements' by next to nothing, and Bi's in Bi₂Se₃ by over half.", "The line was fitted to shifts from −1.47 to +2.45 mm/s, so one outside that range may be further off."], "structure": {"cell": {"a": 3.44, "b": 4.28, "c": 4.313}, "sites": [["Mg", "1a", 0, 0, 0], ["Pd", "1d", 0.5, 0, 0.5], ["Au", "1f", 0.5, 0.5, 0], ["Ga", "1g", 0, 0.5, 0.5]], "relaxed_in": "r²SCAN", "starting_structure": "a calculated one from the Alexandria database"}, "values": {"sites": {"Au": {"isomer_shift_mm_per_s": null, "quadrupole_splitting_mm_per_s": 1.36, "Vzz_1e21_V_per_m2": 12.8, "asymmetry": 0.0, "Vzz_axis": "along a"}}}, "ground_state": {"method": "r²SCAN", "program": "dft", "energy_above_hull_meV_per_atom": 99, "magnetic_order": "none"}, "notes_on_the_results": {"notes": ["The parameters are for atoms at rest. Velocities are for the γ ray of 77.3 keV. The splitting has the sign of eQVzz, for the ground level's tabulated quadrupole moment Q of +547 mb (Stone, IAEA, INDC(NDS)-0833, 2021).", "At Au the isomer shift comes out as +3.36 mm/s.", "By Löwdin's projections in the DFT code, Au's d orbitals hold 9.69 electrons, and dxy + dx²−y² − (dxz + dyz)/2 − dz² is 0.00, with z along the axis of Vzz. These counts move charge from anions to cations, so they compare only between sites with like neighbours, and to about 0.03 electron. A positive imbalance makes Vzz more positive, but uneven p orbitals, which aren't counted, often outweigh it.", "The isomer shift is against a source in Pt, from the density at the nucleus by a straight line that is fitted to the measured shifts of 12 sites. It misses those by nearly a fifth of their range, so the shift isn't given as a value."]}, "run_times": {"this_property": ["r²SCAN single point with electric field gradients (4 atoms, 14,976 k-points): 3.3 min on 4 vCPUs (Intel Xeon).", "r²SCAN single point with electric field gradients on a coarser k-mesh as a check (4 atoms, 6,188 k-points): 73 s on 4 vCPUs (Intel Xeon).", "r²SCAN single point (4 atoms, 3,328 k-points): 44 s on 4 vCPUs (Intel Xeon).", "Together these used 21 vCPU-minutes."]}}